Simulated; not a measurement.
{"property": "migration barrier of a dopant or an impurity", "host": "ZnSe", "host_structure": "zinc-blende", "guest": "Sn", "defect": "interstitial Sn", "charge": 2, "unpaired_electrons": 0, "choice_of_charge": "A rough first look in r²SCAN tried the charges +4, +2 and 0. This one was taken as the lowest of those over part of the gap. It needn't be the stable one at a given Fermi level.", "definition": "The highest point of the lowest path that was found on which the guest can travel without end in at least one direction, counted from the defect's lowest form (a form is a relaxed local minimum), at a fixed charge and spin. As for diffusion in equilibrium, the path needn't pass through that form, though a guest that starts there has to get out of it first. The guest may take a host atom's site while that atom stays beside it (within 3.3 Å for the lowest form, unless the path has a lower one, and about 4.7 Å on the way, or 0.3 Å more in the larger cell). It leaves out the energy to form the defect, and any trapping at others.", "method": "Plane-wave PAW DFT in our DFT code, on the host's r²SCAN lattice, with the supercell fixed and all atoms free. Forms were relaxed from many starts and joined by climbing-image elastic bands, in r²SCAN at 420 eV, in 64 sites with 2×2×2 k-points. The search then went on from its low forms and hops in 128 sites with one mean-value k-point. In all it took 98 relaxations and 77 bands in r²SCAN. r²SCAN's barrier is from single points on the deciding structures, at 520 eV with 2×2×2 k-points. HSE06's adds to each of those the change from r²SCAN to HSE06 in the 64-site cell, where both relaxed the forms and the bands. HSE06 had no search of its own. The barrier has no spin polarisation. Single points at 420 eV, with the searches' k-points, then tested the lowest form and the highest saddle against r²SCAN's triplet and, if that lay under 2.5 eV above, against a start with opposite spins. Warnings about magnetism can come from those. A charged cell has a uniform background, and no correction, which would nearly cancel in a barrier. There is no zero-point, thermal, spin–orbit or added dispersion term.", "known_errors": "Against measured barriers of interstitials, r²SCAN missed 13 in covalent semiconductors, mostly silicon, by 0.11 eV on average (at worst 0.75 too low); 5 of H, Li and He in TiO₂, SnO₂ and In₂O₃ by 0.42 eV on average (at worst 1.15 too low); and 10 loosely measured ones, most in nitrides, by 0.43 eV on average (at worst 1.15 too low). HSE06 did about as well. None was of a halogen or in HfO₂, ZrO₂ or Al₂O₃, and a measured barrier can include trapping or be along a harder direction. The search can miss a lower form or path. A second one, with other random starts and twice the effort, moved 3 of 97 barriers by over 0.1 eV. VASP, on the same structures, came within 0.02 eV of 18 r²SCAN barriers of closed-shell defects in hosts with a gap, on average, and 0.11 at worst.", "migration_barrier_eV": {"r2SCAN": null, "HSE06": null}, "why_null": {"r2SCAN": "An elastic band at the top of the path is highest at an end that lies above its own form, so that hop's saddle wasn't found.", "HSE06": "An elastic band at the top of the path is highest at an end that lies above its own form, so that hop's saddle wasn't found."}, "path": {"about": "Structures and energies here are r²SCAN's as relaxed, before the final single points, and energies count from form A. A letter stands for all of a form's copies by symmetry, and a hop may be taken either way. Up to five of the lowest forms are listed, with those on the path. Other atoms than those named may lie well off their sites. A hop's end can differ from its form's energy, since with few k-points the copies do, and since nearly alike structures count as one form.", "forms": {"A": {"r2SCAN_energy_eV": 0.0, "is": "Sn between the sites. Nearest to the guest are 1 Se at 2.67 Å, 4 Zn at 2.77 to 2.88 Å, 4 Se at 2.96 to 2.98 Å and 1 Se at 3.29 Å."}, "B": {"r2SCAN_energy_eV": 0.0, "is": "Sn between the sites. Nearest to the guest are 4 Zn at 2.75 to 2.76 Å and 6 Se at 2.91 to 2.94 Å."}, "C": {"r2SCAN_energy_eV": 0.13, "is": "Sn between the sites, with a displaced Zn atom 3.7 Å from it. Nearest to the guest are 3 Se at 2.69 to 2.79 Å and 3 Zn at 3.05 to 3.08 Å."}, "D": {"r2SCAN_energy_eV": 0.14, "is": "Sn 0.6 Å from a site of Zn, with a displaced Zn atom 2.6 Å from it. Nearest to the guest are 1 Zn at 2.59 Å and 4 Se at 2.69 to 2.76 Å."}, "E": {"r2SCAN_energy_eV": 0.21, "is": "Sn 0.8 Å from a site of Zn, with a displaced Zn atom 3.3 Å from it. Nearest to the guest are 2 Se at 2.71 Å, 2 Se at 2.97 to 3.01 Å and 1 Zn at 3.28 Å."}, "F": {"r2SCAN_energy_eV": 0.61, "is": "Sn between the sites. Nearest to the guest are 1 Se at 2.54 Å, 1 Zn at 2.73 Å, 2 Se at 2.81 to 2.83 Å, 1 Se at 3.04 Å and 2 Zn at 3.07 to 3.08 Å."}}, "hops": [{"hop": 1, "between": ["B", "A"], "largest_moves": "Zn by 0.8 Å", "r2SCAN_energies_along_it_eV": [0.0, 0.02, 0.04, 0.03, 0.03]}, {"hop": 2, "between": ["A", "C"], "largest_moves": "Zn by 3.1 Å and Sn by 0.6 Å", "r2SCAN_energies_along_it_eV": [0.0, 0.02, 0.0, 0.04, 0.08, 0.28, 0.29, 0.23, 0.15]}, {"hop": 3, "between": ["C", "E"], "largest_moves": "Sn by 0.8 Å", "r2SCAN_energies_along_it_eV": [0.13, 0.16, 0.24, 0.28, 0.29]}, {"hop": 4, "between": ["E", "E"], "largest_moves": "Sn by 1.3 Å", "r2SCAN_energies_along_it_eV": [0.21, 0.26, 0.3, 0.25, 0.21], "is_the_highest": true}], "a_sequence_of_hops_that_repeats": [1, 1, 2, 3, 4, 3, 2], "at_the_highest_saddle": "Nearest to the guest are 4 Se at 2.74 to 2.93 Å and 1 Zn at 3.12 Å."}, "r2SCAN_as_relaxed_by_sites_in_the_supercell_eV": {"64": 0.34, "128": 0.3, "64, for the larger cell's form and saddle": 0.31}, "structures": {"about": "The cells are the host's r²SCAN ones. The atoms are those within 4.5 Å of the guest, in Å from it, as r²SCAN relaxed them. The saddle needn't lie beside the lowest form.", "space_group": "F-43m (216)", "conventional_cell_ang": [[5.666, 0.0, 0.0], [0.0, 5.666, 0.0], [0.0, 0.0, 5.666]], "supercell_ang": [[0.0, 11.332, 11.332], [11.332, 0.0, 11.332], [11.332, 11.332, 0.0]], "lowest_form": ["Sn 0.00 0.00 0.00", "Se 0.24 0.24 2.65", "Zn 1.74 1.76 1.24", "Zn -1.94 -1.95 0.64", "Zn 1.58 -1.39 -1.96", "Zn -1.40 1.58 -1.96", "Se -2.92 0.05 -0.45", "Se 0.05 -2.93 -0.46", "Se 0.09 2.95 -0.35", "Se 2.95 0.09 -0.35", "Se 0.06 0.06 -3.28", "Zn 1.57 -1.40 3.94", "Zn -1.40 1.57 3.94"], "highest_saddle": ["Sn 0.00 0.00 0.00", "Se 1.38 -1.68 -1.68", "Se 1.38 1.68 1.68", "Se -1.96 1.54 -1.54", "Se -1.96 -1.54 1.54", "Zn -3.12 0.00 0.00", "Zn 2.63 2.91 -0.01", "Zn 2.63 -0.01 2.91", "Zn 2.63 0.01 -2.91", "Zn 2.63 -2.91 0.01", "Zn -0.32 -2.91 -2.91", "Zn -0.32 2.91 2.91", "Zn -0.21 2.93 -2.93", "Zn -0.21 -2.93 2.93", "Se 3.95 -1.42 1.42", "Se 3.95 1.42 -1.42", "Zn -3.24 -0.03 -3.03", "Zn -3.24 -3.03 -0.03", "Zn -3.24 3.03 0.03", "Zn -3.24 0.03 3.03"]}, "warnings_in_any_run_including_those_set_aside": {"cutoff_below_recommended": "The cutoff of 420 eV is below the recommended 500 eV.", "neb_end_point": "The first end point is at least 0.036 eV higher than another geometry on the same side of the energy maximum, so the barrier from this end point is underestimated.", "barrier_in_doubt": "The path is highest at an end point, so it has no barrier, to the accuracy of force_tolerance.", "lost_moment": "An atom or the cell lost its initial magnetic moment."}, "run_times": ["a first look at one charge, with several r²SCAN relaxations side by side, in our DFT code (65 atoms): 702 s on 16 vCPUs (AMD EPYC).", "a stretch of the search, which is many r²SCAN relaxations and elastic bands, in our DFT code, 7 runs (65 to 129 atoms): 2,919 to 6,481 s each on 16 vCPUs (AMD EPYC).", "r²SCAN single point, in our DFT code, 2 runs (65 atoms): 60 to 91 s each on 16 vCPUs (AMD EPYC).", "r²SCAN single point, at the higher cutoff and on the finer mesh, in our DFT code, 5 runs (129 atoms): 172 to 240 s each on 16 vCPUs (AMD EPYC).", "relaxations in r²SCAN and then in HSE06, in our DFT code, 2 runs (65 atoms): 329 to 382 s each on 16 vCPUs (AMD EPYC).", "elastic bands in r²SCAN and then in HSE06, with their ends' relaxations, in our DFT code, 3 runs (65 atoms): 1,077 to 1,899 s each on 16 vCPUs (AMD EPYC).", "HSE06 single point, in our DFT code (65 atoms): 228 s on 16 vCPUs (AMD EPYC).", "r²SCAN single points that test a closed shell against spin-polarised states, in our DFT code (129 atoms): 478 s on 16 vCPUs (AMD EPYC).", "r²SCAN and HSE06 single points that test a closed shell against spin-polarised states, in our DFT code, 2 runs (65 atoms): 1,536 to 2,420 s each on 16 vCPUs (AMD EPYC, Intel Xeon)."]}